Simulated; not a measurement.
{"formula": "AgIrF5", "space_group": "C2/c", "property": "electric field gradients and quadrupole couplings", "method": {"name": "r²SCAN", "program": "dft", "known_error": "These runs use the DFT code's usual PAW data, as the ground state did."}, "notes": ["The gradients are for atoms at rest. Vzz is the tensor's principal value of largest size. A coupling is the size of eQVzz/h, for the isotope's tabulated quadrupole moment Q (Stone, IAEA, INDC(NDS)-0833, 2021). A site's number counts its element's sites in the structure's order.", "Spin–orbit coupling is left out, which can move the gradients at and beside Ir. In our tests it moved some heavy elements' by next to nothing, and Bi's in Bi₂Se₃ by over half.", "The gradients are those of the magnetic state, whose order, uneven filling of the orbitals or slight distortion can give a site a gradient or an asymmetry that the structure's symmetry forbids. Where it makes a site's atoms differ, the largest is given. An NQR line leaves out the hyperfine field of that order, which would split it.", "The gradient at Ir depends on how its open d shell is filled, which spin–orbit coupling, left out here, can change. In our tests on four salts of Fe with nearly degenerate d orbitals, the splittings were mostly 1.6 to 3 times too large.", "The remaining notes are on the crystal's structure and ground state.", "The magnetic orders were compared without spin–orbit coupling, which is strong on Ir, and can change which is lowest.", "r²SCAN can choose the wrong magnetic order, or give one to a crystal that really has none."], "caution": "The crystal's structure or ground state is in some doubt; see the notes after the results.", "structure": {"cell": {"a": 7.82, "b": 7.97, "c": 7.37, "beta": 115.85}, "sites": [["Ag", "4a", 0, 0, 0], ["Ir", "4b", 0, 0.5, 0], ["F", "4e", 0, 0.4004, 0.25], ["F", "8f", 0.0612, 0.2764, 0.9536], ["F", "8f", 0.2319, 0.0502, 0.358]], "relaxed_in": "r²SCAN", "starting_structure": "a guess, made by putting other elements into another crystal's structure, and relaxing or resizing it with learned potentials"}, "values": {"sites": {"Ag": {"Vzz_1e21_V_per_m2": -4.24, "asymmetry": 0.4}, "Ir": {"Vzz_1e21_V_per_m2": -16.0, "asymmetry": 0.45, "Vzz_axis": "towards a neighbouring F", "isotope": "191Ir", "quadrupole_coupling_size_MHz": 315, "highest_NQR_line_MHz": 163}, "F1": {"Vzz_1e21_V_per_m2": 19.6, "asymmetry": 0.62}, "F2": {"Vzz_1e21_V_per_m2": 17.8, "asymmetry": 0.44}, "F3": {"Vzz_1e21_V_per_m2": 16.6, "asymmetry": 0.2}}}, "ground_state": {"method": "r²SCAN", "program": "dft", "energy_above_hull_meV_per_atom": 14, "magnetic_order": "antiferromagnetic", "kind_of_order_is_decided_in_this_method": false}, "notes_on_the_results": {"notes": ["By Löwdin's projections in the DFT code, Ir's d orbitals hold 6.74 electrons, and dxy + dx²−y² − (dxz + dyz)/2 − dz² is −0.55, with z along the axis of Vzz. These counts move charge from anions to cations, so they compare only between sites with like neighbours, and to about 0.03 electron. A positive imbalance makes Vzz more positive, but uneven p orbitals, which aren't counted, often outweigh it.", "The gradient at Ir is less sure than the known error says.", "The remaining notes are on the crystal's structure and ground state.", "The crystal lies 14 meV per atom above another structure of this formula, one built by analogy with a form of AgGeF₅, in space group C2/c too but with its atoms arranged differently.", "The magnetic order is undecided, since the lowest states are too close to rank with confidence.", "The gap depends on the order: in r²SCAN and on the same k-points, another state, with a net moment of 1.0 μB per formula unit, has a gap that is 0.15 eV narrower.", "Without a U, the gap in r²SCAN of a compound with moments on an open d shell can be several times too narrow.", "We don't give the band gap with spin–orbit coupling, which is in doubt."]}, "run_times": {"this_property": ["r²SCAN single point with electric field gradients (28 atoms, 120 k-points, spin-polarised): 56 s on 16 vCPUs (Intel Xeon).", "r²SCAN single point (28 atoms, 120 k-points, spin-polarised): 87 s on 16 vCPUs (AMD EPYC).", "Together these used 38 vCPU-minutes."]}}